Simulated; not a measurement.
{"material": "TaIr on GaAs(001)", "family": "metallic compounds on III–V and II–VI semiconductors", "design": {"semiconductor": "GaAs", "face": "(001)", "contact": "TaIr"}, "name": "TaIr on GaAs(001)", "semiconductor": "GaAs", "semiconductor_face": "(001)", "contact": "TaIr", "contact_structure": "relaxed from COD 1523600", "contact_space_group": "Pmma", "spin": "none, so any magnetic order is left out", "terminating_element": null, "segregated_element": null, "method": "Periodic cells of alternating semiconductor and contact, each with two interfaces and its own orientation of the contact, which takes the strain. The learned potential PET-MAD chose each cell's endings and arrangement. Our DFT code then relaxed all but the semiconductor's middle in r²SCAN (PAW, 480 eV). A barrier joins r²SCAN's Fermi level to the bulk's HSE06 band edges through the electrostatic potential in that middle, with spin–orbit coupling in the valence edge. It and the interface energy are means of the cell's two interfaces. The interface energy is against the bulk semiconductor and the strained contact, whose strain energy is the learned potential's, at the chemical potentials given, which are in the middle of any range that is left free, and against the pure element for any added atoms. That with no reservoir has each cell at the potentials that favour it least, of those that the two crystals allow. A relaxation has settled once its forces are under 0.12 eV/Å and the next step promises under 0.03 eV, or once they are under 0.35 eV/Å and two steps have gained under 0.03 eV.", "check_against_measurements": {"summary": "This method failed its comparison with measurements on such contacts. Against 47 published barriers of cleanly laid contacts on III–V crystals, nearly all pure metals and two on an antimony-covered face, it was 0.30 eV off (root mean square), and 0.19 eV too low on average. The difference between two contacts on one crystal was 0.22 eV off, which is worse than the 0.17 eV of predicting none, though the difference between two semiconductors under one metal did beat that. These compounds, the ordered alloys and interface energies are unchecked. So these values are this method's, and aren't known to be a real contact's.", "properties": {}}, "notes": ["arsenic's chemical potential is against its layers as r²SCAN relaxed them, which lie much further apart than in grey arsenic", "every interface is clean and at 0 K; the search lets the outer 3 to 4 Å of each crystal mix, which for a reactive metal can take up most or all of the contact, as that may be only 11 Å thick", "the search is short and can miss the lowest arrangement, and the barriers have no image lowering or band bending", "the k-mesh is shifted to leave out the zone's centre, so states at a band's very edge aren't sampled; a negative barrier means that the Fermi level lies in the band, and its size is rough", "VASP supplied the band edges' small steps from the k-mesh to the true extrema, and the spin–orbit shift"], "caution": "Some of these results are doubtful; see the notes after them.", "electron_barrier_eV": 0.48, "hole_barrier_eV": 0.75, "hse06_band_gap_eV": 1.23, "interface_energy_J_per_m2": 1.38, "interface_energy_with_no_reservoir_J_per_m2": 1.59, "values_are": "means over the cells", "cells_without_a_result": 0, "barrier_standard_error_eV": 0.11, "barrier_standard_error_is": "from these cells' scatter", "chemical_potentials_against_the_elements_eV": {"Ga": -0.45, "As": -0.45, "Ta": -0.64, "Ir": -0.64}, "cells": [{"contact_face": "(100)", "contact_strains_percent": [-0.9, -2.1], "area_angstrom2": 80.4, "formula": "As45Ga40Ir54Ta54", "electron_barrier_eV": 0.37, "hole_barrier_eV": 0.86, "interface_energy_J_per_m2": 1.33, "k_mesh": [6, 2, 1], "largest_force_eV_per_angstrom": 0.139, "relaxation_settled": false, "thickest_mixed_layer_angstrom": 0.0, "contact_atoms": 108, "contact_atoms_over_3.6_angstrom_from_the_semiconductors": 84, "structure_from_the_learned_potential": {"lattice_angstrom": [[4.01, 4.01, 0.0], [-12.029, 8.019, 0.0], [0.396, -0.464, 45.847]], "species": ["Ta", "Ta", "Ta", "Ta", "Ta", "Ta", "Ir", "Ir", "Ir", "Ir", "Ir", "Ir", "Ir", "Ir", "Ir", "Ir", "Ir", "Ir", "Ta", "Ta", "Ta", "Ta", "Ta", "Ta", "As", "As", "As", "As", "As", "Ga", "Ga", "Ga", "Ga", "Ga", "As", "As", "As", "As", "As", "Ga", "Ga", "Ga", "Ga", "Ga", "As", "As", "As", "As", "As", "Ga", "Ga", "Ga", "Ga", "Ga", "As", "As", "As", "As", "As", "Ga", "Ga", "Ga", "Ga", "Ga", "As", "As", "As", "As", "As", "Ga", "Ga", "Ga", "Ga", "Ga", "As", "As", "As", "As", "As", "Ga", "Ga", "Ga", "Ga", "Ga", "As", "As", "As", "As", "As", "Ga", "Ga", "Ga", "Ga", "Ga", "As", "As", "As", "As", "As", "Ga", "Ga", "Ga", "Ga", "Ga", "As", "As", "As", "As", "As", "Ta", "Ta", "Ta", "Ta", "Ta", "Ta", "Ir", "Ir", "Ir", "Ir", "Ir", "Ir", "Ir", "Ir", "Ir", "Ir", "Ir", "Ir", "Ta", "Ta", "Ta", "Ta", "Ta", "Ta", "Ta", "Ta", "Ta", "Ta", "Ta", "Ta", "Ir", "Ir", "Ir", "Ir", "Ir", "Ir", "Ir", "Ir", "Ir", "Ir", "Ir", "Ir", "Ta", "Ta", "Ta", "Ta", "Ta", "Ta", "Ta", "Ta", "Ta", "Ta", "Ta", "Ta", "Ir", "Ir", "Ir", "Ir", "Ir", "Ir", "Ta", "Ta", "Ta", "Ta", "Ta", "Ta", "Ir", "Ir", "Ir", "Ir", "Ir", "Ir", "Ir", "Ir", "Ir", "Ir", "Ir", "Ir", "Ta", "Ta", "Ta", "Ta", "Ta", "Ta"], "cartesian_positions_angstrom": [[-3.278, 3.291, -16.009], [-4.676, 8.652, -15.996], [-1.275, 5.291, -16.002], [-6.682, 6.653, -15.987], [-7.985, 11.987, -15.908], [-9.993, 9.984, -15.89], [-1.973, 7.977, -15.768], [-3.991, 5.985, -15.714], [-7.338, 9.347, -15.604], [-0.635, 2.621, -15.604], [1.379, 4.646, -15.605], [-9.349, 7.317, -15.599], [-2.319, 4.334, -13.793], [-5.671, 7.646, -13.78], [-0.397, 6.449, -13.742], [-7.591, 5.532, -13.732], [-10.972, 8.931, -13.648], [2.971, 3.073, -13.645], [-3.011, 6.981, -13.405], [-4.979, 4.995, -13.401], [-8.309, 8.298, -13.252], [0.3, 3.697, -13.243], [-6.291, 10.284, -13.233], [-1.712, 1.707, -13.219], [-8.046, 6.43, -11.44], [0.034, 5.58, -11.439], [-8.222, 10.091, -11.402], [0.209, 1.911, -11.394], [-4.007, 5.997, -11.217], [-6.069, 10.07, -10.043], [-1.949, 1.948, -10.04], [-1.94, 5.93, -9.895], [-6.072, 6.087, -9.895], [-10.017, 10.017, -9.741], [-2.002, 8.013, -8.574], [-1.975, 3.917, -8.538], [-6.042, 8.1, -8.541], [2.008, 4.052, -8.48], [-10.022, 7.964, -8.479], [-4.004, 8.017, -7.124], [-4.014, 4.007, -7.122], [-0.007, 4.003, -7.071], [-8.009, 8.019, -7.07], [0.002, -0.002, -7.059], [0.006, 2.001, -5.664], [-8.009, 6.001, -5.685], [-8.025, 10.022, -5.665], [-0.009, 6.02, -5.685], [-4.01, 6.012, -5.702], [-6.015, 10.024, -4.253], [-2.005, 6.015, -4.253], [-6.015, 6.015, -4.253], [2.005, 2.005, -4.253], [-2.005, 2.005, -4.253], [-10.024, 8.019, -2.835], [-6.015, 4.01, -2.835], [-6.015, 8.019, -2.835], [2.005, 4.01, -2.835], [-2.005, 4.01, -2.835], [-4.01, 8.019, -1.418], [0.0, 4.01, -1.418], [-4.01, 4.01, -1.418], [-8.019, 8.019, -1.418], [0.0, 0.0, -1.418], [-8.019, 6.015, 0.0], [0.0, 6.015, 0.0], [-4.01, 6.015, 0.0], [-8.019, 10.024, 0.0], [0.0, 2.005, 0.0], [-2.005, 6.015, 1.418], [2.005, 2.005, 1.418], [-2.005, 2.005, 1.418], [-6.015, 6.015, 1.418], [-6.015, 10.024, 1.418], [-2.005, 8.019, 2.835], [2.005, 4.01, 2.835], [-2.005, 4.01, 2.835], [-6.015, 8.019, 2.835], [-10.024, 8.019, 2.835], [0.0, 4.01, 4.253], [-8.019, 8.019, 4.253], [0.0, 0.0, 4.253], [-4.01, 4.01, 4.253], [-4.01, 8.019, 4.253], [0.0, 6.008, 5.665], [-8.01, 10.015, 5.685], [-0.002, 2.011, 5.666], [-4.021, 6.023, 5.684], [-8.021, 6.014, 5.702], [-2.006, 2.007, 7.064], [-2.004, 6.028, 7.069], [-10.027, 10.017, 7.072], [-6.016, 6.021, 7.124], [-6.016, 10.032, 7.126], [2.058, 4.007, 8.482], [-2.062, 4.015, 8.477], [-5.929, 3.982, 8.542], [-10.109, 8.056, 8.552], [-6.013, 8.025, 8.565], [-0.004, 4.018, 9.728], [-3.939, 7.956, 9.888], [-8.086, 8.089, 9.895], [-0.053, 0.054, 10.056], [-3.961, 3.954, 10.05], [-8.014, 6.014, 11.203], [-0.112, 2.228, 11.39], [0.084, 5.807, 11.395], [-3.626, 5.998, 11.453], [-8.402, 10.037, 11.468], [-3.744, 3.74, 13.198], [-0.28, 0.285, 13.183], [-1.723, 5.731, 13.226], [1.701, 2.308, 13.212], [-7.039, 7.024, 13.372], [-5.028, 9.061, 13.376], [1.06, 4.988, 13.667], [-1.081, 3.058, 13.663], [-4.476, 6.441, 13.759], [-7.578, 9.638, 13.793], [-6.373, 4.353, 13.83], [-9.679, 7.707, 13.864], [-2.656, 4.644, 15.542], [2.663, 3.374, 15.522], [-0.626, 6.655, 15.553], [0.626, 1.372, 15.526], [-8.014, 6.019, 15.647], [-6.01, 8.019, 15.723], [0.011, 4.002, 15.972], [-1.994, 1.999, 15.993], [-3.324, 7.325, 16.073], [-8.729, 8.775, 16.131], [-6.716, 10.775, 16.138], [-5.335, 5.319, 16.083], [-7.196, 7.108, 18.124], [1.51, 2.408, 18.094], [-1.851, 5.762, 18.073], [-5.19, 9.109, 18.125], [3.514, 4.411, 18.09], [-3.853, 3.757, 18.073], [-9.838, 7.784, 18.514], [-1.194, 3.134, 18.37], [-4.531, 6.472, 18.459], [-7.836, 9.79, 18.522], [0.807, 5.137, 18.371], [-2.526, 8.476, 18.452], [-7.826, 5.745, 20.592], [-11.154, 9.071, 20.61], [-2.477, 4.402, 20.545], [-5.826, 7.753, 20.589], [-9.149, 11.076, 20.612], [-0.474, 6.408, 20.543], [-8.466, 8.391, 20.763], [0.23, 3.698, 20.627], [-3.121, 7.053, 20.696], [-6.46, 10.397, 20.764], [-1.775, 1.693, 20.626], [-5.126, 5.048, 20.696], [-6.42, 6.332, 23.002], [-9.775, 9.683, 23.025], [-1.068, 4.986, 22.948], [-4.416, 8.336, 23.002], [-7.77, 11.688, 23.025], [-3.073, 2.981, 22.947], [-9.066, 6.985, 23.016], [-0.381, 2.305, 22.963], [-3.711, 5.636, 22.969], [-7.061, 8.989, 23.017], [1.624, 4.31, 22.963], [-1.706, 7.641, 22.969], [-8.526, 8.444, 25.35], [0.171, 3.755, 25.302], [-3.179, 7.102, 25.304], [-6.522, 10.45, 25.349], [-1.834, 1.751, 25.3], [-5.184, 5.097, 25.303], [-7.858, 5.774, 25.329], [-11.2, 9.118, 25.352], [-2.499, 4.424, 25.294], [-5.853, 7.779, 25.331], [-9.195, 11.123, 25.353], [-0.494, 6.428, 25.297], [-10.096, 8.018, 27.713], [-1.385, 3.319, 27.642], [-4.746, 6.665, 27.656], [-8.09, 10.018, 27.713], [0.623, 5.318, 27.644], [-2.74, 8.672, 27.651], [-7.455, 7.374, 27.66], [1.252, 2.682, 27.687], [-2.096, 6.021, 27.618], [-5.45, 9.381, 27.657], [3.256, 4.688, 27.682], [-4.102, 4.016, 27.615]]}, "structure_relaxed_in_r2scan": {"lattice_angstrom": [[4.01, 4.01, 0.0], [-12.029, 8.019, 0.0], [0.452, -0.393, 45.692]], "species": ["Ta", "Ta", "Ta", "Ta", "Ta", "Ta", "Ir", "Ir", "Ir", "Ir", "Ir", "Ir", "Ir", "Ir", "Ir", "Ir", "Ir", "Ir", "Ta", "Ta", "Ta", "Ta", "Ta", "Ta", "As", "As", "As", "As", "As", "Ga", "Ga", "Ga", "Ga", "Ga", "As", "As", "As", "As", "As", "Ga", "Ga", "Ga", "Ga", "Ga", "As", "As", "As", "As", "As", "Ga", "Ga", "Ga", "Ga", "Ga", "As", "As", "As", "As", "As", "Ga", "Ga", "Ga", "Ga", "Ga", "As", "As", "As", "As", "As", "Ga", "Ga", "Ga", "Ga", "Ga", "As", "As", "As", "As", "As", "Ga", "Ga", "Ga", "Ga", "Ga", "As", "As", "As", "As", "As", "Ga", "Ga", "Ga", "Ga", "Ga", "As", "As", "As", "As", "As", "Ga", "Ga", "Ga", "Ga", "Ga", "As", "As", "As", "As", "As", "Ta", "Ta", "Ta", "Ta", "Ta", "Ta", "Ir", "Ir", "Ir", "Ir", "Ir", "Ir", "Ir", "Ir", "Ir", "Ir", "Ir", "Ir", "Ta", "Ta", "Ta", "Ta", "Ta", "Ta", "Ta", "Ta", "Ta", "Ta", "Ta", "Ta", "Ir", "Ir", "Ir", "Ir", "Ir", "Ir", "Ir", "Ir", "Ir", "Ir", "Ir", "Ir", "Ta", "Ta", "Ta", "Ta", "Ta", "Ta", "Ta", "Ta", "Ta", "Ta", "Ta", "Ta", "Ir", "Ir", "Ir", "Ir", "Ir", "Ir", "Ta", "Ta", "Ta", "Ta", "Ta", "Ta", "Ir", "Ir", "Ir", "Ir", "Ir", "Ir", "Ir", "Ir", "Ir", "Ir", "Ir", "Ir", "Ta", "Ta", "Ta", "Ta", "Ta", "Ta"], "cartesian_positions_angstrom": [[-3.319, 3.341, -16.136], [-4.709, 8.672, -16.016], [-1.306, 5.335, -16.115], [-6.74, 6.687, -15.983], [-8.028, 12.015, -15.571], [-10.032, 10.011, -15.541], [-2.021, 8.01, -15.845], [-4.034, 6.005, -15.83], [-7.374, 9.375, -15.556], [-0.695, 2.668, -15.468], [1.303, 4.706, -15.448], [-9.382, 7.345, -15.541], [-2.362, 4.374, -13.876], [-5.635, 7.599, -13.821], [-0.444, 6.48, -13.819], [-7.546, 5.477, -13.739], [-10.905, 8.852, -13.354], [2.895, 3.146, -13.345], [-3.021, 6.962, -13.496], [-4.953, 4.98, -13.487], [-8.253, 8.256, -13.172], [0.241, 3.758, -13.105], [-6.243, 10.229, -13.171], [-1.785, 1.769, -13.103], [-7.978, 6.362, -11.452], [-0.065, 5.699, -11.46], [-8.22, 10.004, -11.319], [0.211, 1.972, -11.296], [-4.012, 5.976, -11.25], [-6.032, 10.074, -10.06], [-2.0, 1.965, -10.053], [-2.001, 5.975, -9.889], [-6.029, 6.071, -9.897], [-10.014, 10.023, -9.66], [-2.007, 8.028, -8.537], [-1.98, 3.94, -8.53], [-6.038, 8.098, -8.531], [1.991, 4.082, -8.455], [-10.012, 7.947, -8.451], [-4.012, 8.029, -7.117], [-4.008, 4.003, -7.118], [-0.021, 4.005, -7.062], [-7.997, 8.02, -7.064], [-0.001, 0.001, -7.061], [0.007, 2.004, -5.654], [-8.01, 6.009, -5.669], [-8.027, 10.023, -5.656], [-0.009, 6.02, -5.671], [-4.011, 6.016, -5.693], [-6.015, 10.024, -4.253], [-2.005, 6.015, -4.253], [-6.015, 6.015, -4.253], [2.005, 2.005, -4.253], [-2.005, 2.005, -4.253], [-10.024, 8.019, -2.835], [-6.015, 4.01, -2.835], [-6.015, 8.019, -2.835], [2.005, 4.01, -2.835], [-2.005, 4.01, -2.835], [-4.01, 8.019, -1.418], [0.0, 4.01, -1.418], [-4.01, 4.01, -1.418], [-8.019, 8.019, -1.418], [0.0, 0.0, -1.418], [-8.019, 6.015, 0.0], [0.0, 6.015, 0.0], [-4.01, 6.015, 0.0], [-8.019, 10.024, 0.0], [0.0, 2.005, 0.0], [-2.005, 6.015, 1.418], [2.005, 2.005, 1.418], [-2.005, 2.005, 1.418], [-6.015, 6.015, 1.418], [-6.015, 10.024, 1.418], [-2.005, 8.019, 2.835], [2.005, 4.01, 2.835], [-2.005, 4.01, 2.835], [-6.015, 8.019, 2.835], [-10.024, 8.019, 2.835], [0.0, 4.01, 4.253], [-8.019, 8.019, 4.253], [0.0, 0.0, 4.253], [-4.01, 4.01, 4.253], [-4.01, 8.019, 4.253], [0.0, 6.007, 5.652], [-8.015, 10.018, 5.679], [0.001, 2.01, 5.66], [-4.023, 6.026, 5.666], [-8.032, 6.018, 5.696], [-2.006, 2.009, 7.062], [-2.008, 6.028, 7.05], [-10.029, 10.012, 7.078], [-6.018, 6.013, 7.111], [-6.03, 10.042, 7.134], [2.068, 4.009, 8.467], [-2.077, 4.027, 8.452], [-5.938, 3.978, 8.51], [-10.105, 8.062, 8.562], [-6.028, 8.019, 8.535], [-0.01, 4.034, 9.679], [-3.956, 7.973, 9.856], [-8.064, 8.06, 9.927], [-0.067, 0.058, 10.086], [-3.973, 3.959, 10.045], [-8.034, 5.977, 11.212], [-0.132, 2.274, 11.353], [0.031, 5.808, 11.343], [-3.658, 6.037, 11.412], [-8.407, 10.018, 11.5], [-3.801, 3.79, 13.14], [-0.315, 0.321, 13.158], [-1.777, 5.787, 13.154], [1.673, 2.34, 13.15], [-7.185, 7.129, 13.425], [-5.153, 9.202, 13.423], [1.044, 5.034, 13.552], [-1.151, 3.141, 13.536], [-4.635, 6.592, 13.608], [-7.645, 9.693, 13.877], [-6.473, 4.448, 13.692], [-9.743, 7.765, 13.924], [-2.65, 4.658, 15.519], [2.629, 3.418, 15.486], [-0.625, 6.686, 15.512], [0.588, 1.43, 15.514], [-8.014, 5.991, 15.744], [-6.033, 8.025, 15.761], [0.005, 4.018, 15.783], [-1.984, 1.996, 15.846], [-3.372, 7.325, 15.829], [-8.856, 8.908, 16.197], [-6.853, 10.896, 16.215], [-5.405, 5.344, 15.85], [-7.319, 7.322, 18.066], [1.392, 2.633, 18.26], [-1.964, 6.043, 17.922], [-5.316, 9.323, 18.076], [3.407, 4.632, 18.253], [-3.965, 4.037, 17.919], [-9.952, 7.964, 18.594], [-1.364, 3.406, 18.048], [-4.654, 6.668, 18.298], [-7.955, 9.971, 18.603], [0.628, 5.417, 18.039], [-2.646, 8.671, 18.282], [-8.163, 6.161, 20.399], [-11.354, 9.375, 20.699], [-2.841, 4.89, 20.213], [-6.163, 8.167, 20.401], [-9.351, 11.384, 20.709], [-0.835, 6.894, 20.218], [-8.747, 8.747, 20.856], [-0.025, 4.083, 20.37], [-3.491, 7.525, 20.652], [-6.737, 10.749, 20.85], [-2.027, 2.074, 20.357], [-5.496, 5.518, 20.654], [-6.738, 6.734, 22.981], [-10.086, 10.123, 23.186], [-1.381, 5.406, 22.504], [-4.734, 8.734, 22.978], [-8.08, 12.124, 23.187], [-3.385, 3.397, 22.503], [-9.399, 7.398, 23.081], [-0.686, 2.723, 22.762], [-4.003, 6.025, 22.825], [-7.393, 9.404, 23.081], [1.319, 4.732, 22.759], [-1.998, 8.03, 22.829], [-8.827, 8.829, 25.409], [-0.109, 4.142, 24.979], [-3.387, 7.427, 25.195], [-6.818, 10.834, 25.411], [-2.119, 2.142, 24.983], [-5.389, 5.424, 25.185], [-8.092, 6.106, 25.282], [-11.578, 9.602, 25.518], [-2.7, 4.738, 24.97], [-6.089, 8.112, 25.279], [-9.572, 11.608, 25.513], [-0.699, 6.742, 24.976], [-10.267, 8.295, 27.792], [-1.404, 3.445, 27.268], [-4.858, 6.879, 27.507], [-8.257, 10.293, 27.778], [0.601, 5.446, 27.265], [-2.84, 8.885, 27.499], [-7.587, 7.623, 27.6], [1.155, 2.892, 27.841], [-2.16, 6.181, 27.402], [-5.579, 9.628, 27.608], [3.15, 4.901, 27.843], [-4.166, 4.178, 27.391]]}}, {"contact_face": "(100)", "contact_strains_percent": [3.1, -3.2], "area_angstrom2": 96.5, "formula": "As53Ga48Ir70Ta70", "electron_barrier_eV": 0.59, "hole_barrier_eV": 0.64, "interface_energy_J_per_m2": 1.44, "rough_electron_barriers_at_the_semiconductors_upper_and_lower_faces_from_the_field_in_its_middle_eV": [0.48, 0.69], "k_mesh": [6, 2, 1], "largest_force_eV_per_angstrom": 0.107, "relaxation_settled": true, "thickest_mixed_layer_angstrom": 0.0, "contact_atoms": 140, "contact_atoms_over_3.6_angstrom_from_the_semiconductors": 113, "structure_from_the_learned_potential": {"lattice_angstrom": [[4.01, 4.01, 0.0], [-12.029, 12.029, 0.0], [-4.298, 1.123, 47.718]], "species": ["Ta", "Ta", "Ta", "Ta", "Ta", "Ta", "Ta", "Ir", "Ir", "Ir", "Ir", "Ir", "Ir", "Ir", "Ir", "Ir", "Ir", "Ir", "Ir", "Ir", "Ir", "Ta", "Ta", "Ta", "Ta", "Ta", "Ta", "Ta", "As", "As", "As", "As", "As", "Ga", "Ga", "Ga", "Ga", "Ga", "Ga", "As", "As", "As", "As", "As", "As", "Ga", "Ga", "Ga", "Ga", "Ga", "Ga", "As", "As", "As", "As", "As", "As", "Ga", "Ga", "Ga", "Ga", "Ga", "Ga", "As", "As", "As", "As", "As", "As", "Ga", "Ga", "Ga", "Ga", "Ga", "Ga", "As", "As", "As", "As", "As", "As", "Ga", "Ga", "Ga", "Ga", "Ga", "Ga", "As", "As", "As", "As", "As", "As", "Ga", "Ga", "Ga", "Ga", "Ga", "Ga", "As", "As", "As", "As", "As", "As", "Ga", "Ga", "Ga", "Ga", "Ga", "Ga", "As", "As", "As", "As", "As", "As", "Ga", "Ga", "Ga", "Ga", "Ga", "Ga", "As", "As", "As", "As", "As", "As", "Ta", "Ta", "Ta", "Ta", "Ta", "Ta", "Ta", "Ir", "Ir", "Ir", "Ir", "Ir", "Ir", "Ir", "Ir", "Ir", "Ir", "Ir", "Ir", "Ir", "Ta", "Ir", "Ta", "Ta", "Ta", "Ta", "Ta", "Ta", "Ta", "Ta", "Ta", "Ta", "Ta", "Ta", "Ta", "Ir", "Ir", "Ir", "Ir", "Ir", "Ir", "Ir", "Ir", "Ir", "Ir", "Ir", "Ir", "Ir", "Ir", "Ta", "Ta", "Ta", "Ta", "Ta", "Ta", "Ta", "Ta", "Ta", "Ta", "Ta", "Ta", "Ta", "Ta", "Ir", "Ir", "Ir", "Ir", "Ir", "Ir", "Ir", "Ta", "Ta", "Ta", "Ta", "Ta", "Ta", "Ta", "Ir", "Ir", "Ir", "Ir", "Ir", "Ir", "Ir", "Ir", "Ir", "Ir", "Ir", "Ir", "Ir", "Ir", "Ta", "Ta", "Ta", "Ta", "Ta", "Ta", "Ta", "Ta", "Ta", "Ta", "Ta", "Ta", "Ta", "Ta", "Ir", "Ir", "Ir", "Ir", "Ir", "Ir", "Ir"], "cartesian_positions_angstrom": [[-0.051, 1.97, -15.743], [-9.174, 13.436, -15.721], [1.055, 6.543, -15.72], [-6.315, 12.87, -15.638], [-1.795, 7.108, -15.646], [-4.645, 7.691, -15.614], [-7.473, 8.291, -15.612], [2.03, 3.983, -15.406], [-2.592, 9.687, -15.341], [-5.38, 10.299, -15.329], [-11.152, 11.418, -15.335], [-8.286, 10.862, -15.304], [-3.698, 5.134, -15.311], [-0.825, 4.585, -15.331], [1.43, 1.684, -13.568], [-1.459, 2.311, -13.565], [-6.025, 8.015, -13.423], [-7.833, 13.036, -13.425], [-0.216, 6.999, -13.428], [-3.154, 7.567, -13.369], [-4.882, 12.475, -13.366], [-6.767, 10.615, -13.026], [-5.227, 5.404, -13.031], [-9.73, 11.151, -13.024], [-2.263, 4.87, -13.021], [0.585, 4.167, -13.013], [3.452, 3.829, -13.004], [-3.992, 10.018, -12.758], [0.001, 1.993, -11.367], [-8.295, 9.726, -11.222], [-3.722, 6.306, -11.225], [-0.061, 5.869, -11.219], [-7.959, 14.159, -11.207], [-2.354, 10.103, -10.377], [-5.646, 9.932, -10.37], [-1.982, 1.996, -9.845], [1.981, 2.005, -9.841], [-1.911, 6.062, -9.639], [-6.101, 13.976, -9.638], [-6.012, 8.012, -8.759], [-1.995, 8.211, -8.574], [-6.018, 11.826, -8.572], [2.004, 4.006, -8.423], [-2.031, 3.986, -8.4], [-9.998, 12.043, -8.397], [-4.042, 8.033, -7.211], [-7.983, 7.998, -7.21], [-7.945, 11.95, -7.051], [-0.072, 8.093, -7.051], [-12.02, 12.017, -7.02], [-0.01, 4.019, -7.021], [-8.016, 9.95, -5.678], [-8.008, 13.994, -5.666], [-4.012, 6.083, -5.678], [-4.009, 10.021, -5.73], [-0.0, 2.003, -5.641], [-0.011, 6.049, -5.665], [-6.015, 6.015, -4.253], [-6.015, 10.024, -4.253], [-2.005, 2.005, -4.253], [-2.005, 6.015, -4.253], [-10.024, 10.024, -4.253], [-10.024, 14.034, -4.253], [-6.015, 8.019, -2.835], [-6.015, 12.029, -2.835], [-2.005, 4.01, -2.835], [-2.005, 8.019, -2.835], [-10.024, 12.029, -2.835], [2.005, 4.01, -2.835], [-4.01, 4.01, -1.418], [-4.01, 8.019, -1.418], [0.0, 0.0, -1.418], [0.0, 4.01, -1.418], [-8.019, 8.019, -1.418], [-8.019, 12.029, -1.418], [-4.01, 6.015, 0.0], [-4.01, 10.024, 0.0], [0.0, 2.005, 0.0], [0.0, 6.015, 0.0], [-8.019, 10.024, 0.0], [-8.019, 14.034, 0.0], [-2.005, 2.005, 1.418], [-2.005, 6.015, 1.418], [-10.024, 10.024, 1.418], [2.005, 2.005, 1.418], [-6.015, 6.015, 1.418], [-6.015, 10.024, 1.418], [-2.005, 4.01, 2.835], [-2.005, 8.019, 2.835], [-10.024, 12.029, 2.835], [2.005, 4.01, 2.835], [-6.015, 8.019, 2.835], [-6.015, 12.029, 2.835], [0.0, 0.0, 4.253], [0.0, 4.01, 4.253], [-8.019, 8.019, 4.253], [-8.019, 12.029, 4.253], [-4.01, 4.01, 4.253], [-4.01, 8.019, 4.253], [-0.024, 2.017, 5.675], [-0.007, 6.032, 5.69], [-8.005, 10.008, 5.674], [-8.034, 14.03, 5.651], [-3.991, 6.014, 5.685], [-4.002, 10.016, 5.701], [-6.026, 14.018, 7.037], [-10.04, 14.031, 7.059], [-1.975, 10.024, 7.099], [-2.019, 2.085, 7.109], [-1.999, 6.029, 7.125], [-6.013, 9.986, 7.123], [1.984, 4.04, 8.425], [-10.047, 11.997, 8.45], [-6.061, 12.032, 8.474], [-1.97, 8.036, 8.572], [-5.984, 7.964, 8.59], [-1.998, 4.078, 8.63], [3.974, 3.979, 9.814], [-4.075, 12.026, 9.879], [-8.074, 12.023, 9.89], [0.093, 4.02, 9.967], [-3.938, 8.036, 10.007], [-4.038, 4.013, 10.065], [-8.389, 14.056, 11.218], [-7.92, 10.006, 11.28], [0.075, 1.909, 11.363], [0.726, 6.03, 11.427], [-4.386, 10.074, 11.439], [-3.85, 6.057, 11.601], [-0.366, 7.793, 13.064], [-3.25, 8.328, 13.09], [-6.129, 9.035, 13.186], [-1.432, 3.154, 13.179], [1.54, 2.626, 13.33], [-8.945, 9.564, 13.524], [-7.708, 14.132, 13.594], [-2.381, 5.729, 13.614], [-5.252, 6.38, 13.621], [0.427, 5.085, 13.724], [-3.984, 11.081, 13.749], [-0.637, 0.62, 13.878], [-6.849, 11.598, 13.94], [-9.783, 12.109, 13.971], [-2.972, 3.471, 15.387], [-1.808, 8.008, 15.373], [-4.626, 8.61, 15.405], [-0.054, 2.978, 15.595], [-7.431, 9.219, 15.71], [-9.179, 14.47, 15.845], [-3.912, 6.009, 15.968], [-6.278, 13.853, 15.942], [-1.118, 5.482, 16.01], [-6.624, 6.521, 16.013], [1.825, 5.024, 16.008], [-5.381, 11.12, 16.028], [-8.297, 11.828, 16.101], [-11.246, 12.488, 16.092], [-1.354, 2.876, 18.102], [1.41, 2.22, 18.276], [-0.058, 7.508, 17.948], [-5.762, 8.522, 18.0], [-2.851, 8.048, 17.908], [-8.86, 9.014, 18.188], [-7.778, 13.605, 18.314], [3.347, 4.151, 18.276], [-9.828, 11.556, 18.271], [0.55, 4.825, 18.343], [-5.054, 6.057, 18.458], [-2.226, 5.511, 18.448], [-3.937, 10.546, 18.422], [-6.916, 10.934, 18.243], [0.169, 3.131, 20.611], [-9.028, 14.542, 20.614], [-2.679, 3.673, 20.547], [-4.426, 8.692, 20.449], [-1.548, 8.171, 20.469], [-7.306, 9.25, 20.464], [-10.183, 9.884, 20.553], [2.306, 5.14, 20.545], [-10.968, 12.521, 20.576], [-0.536, 5.716, 20.592], [-6.466, 6.741, 20.674], [-3.496, 6.226, 20.674], [-5.402, 11.307, 20.613], [-8.196, 11.895, 20.579], [-1.278, 3.932, 22.923], [1.642, 3.375, 22.915], [-4.172, 4.483, 22.921], [-5.83, 9.635, 22.869], [-3.004, 9.05, 22.912], [-8.655, 10.233, 22.846], [-7.496, 14.828, 22.888], [-0.268, 1.387, 22.898], [-9.434, 12.846, 22.911], [0.883, 5.95, 22.881], [-4.874, 7.079, 22.872], [-1.988, 6.504, 22.872], [-7.741, 7.66, 22.872], [-6.579, 12.257, 22.893], [2.209, 5.024, 25.224], [-10.973, 12.472, 25.214], [-0.664, 5.585, 25.21], [-6.427, 6.719, 25.179], [-3.553, 6.146, 25.187], [-5.267, 11.31, 25.182], [-8.118, 11.89, 25.195], [0.178, 3.016, 25.206], [-8.983, 14.476, 25.213], [-2.701, 3.575, 25.204], [-4.441, 8.721, 25.207], [-1.572, 8.143, 25.21], [-7.291, 9.31, 25.197], [-10.137, 9.892, 25.203], [3.503, 3.981, 27.533], [-9.679, 11.431, 27.533], [0.636, 4.552, 27.514], [-5.118, 5.699, 27.492], [-2.241, 5.127, 27.497], [-3.975, 10.277, 27.514], [-6.829, 10.856, 27.526], [-1.381, 2.559, 27.543], [1.482, 1.991, 27.551], [-0.244, 7.141, 27.53], [-6.015, 8.29, 27.527], [-3.133, 7.716, 27.522], [-8.862, 8.858, 27.543], [-7.691, 13.447, 27.558], [2.098, 3.622, 29.846], [-11.075, 11.07, 29.866], [-0.786, 4.206, 29.808], [-2.513, 9.362, 29.821], [-3.656, 4.783, 29.799], [-5.39, 9.92, 29.855], [-8.242, 10.485, 29.853], [-0.052, 1.581, 29.857], [-9.229, 13.045, 29.878], [1.071, 6.161, 29.827], [-4.691, 7.317, 29.805], [-1.811, 6.749, 29.805], [-7.552, 7.878, 29.861], [-6.395, 12.46, 29.887]]}, "structure_relaxed_in_r2scan": {"lattice_angstrom": [[4.01, 4.01, 0.0], [-12.029, 12.029, 0.0], [-4.337, 1.05, 47.521]], "species": ["Ta", "Ta", "Ta", "Ta", "Ta", "Ta", "Ta", "Ir", "Ir", "Ir", "Ir", "Ir", "Ir", "Ir", "Ir", "Ir", "Ir", "Ir", "Ir", "Ir", "Ir", "Ta", "Ta", "Ta", "Ta", "Ta", "Ta", "Ta", "As", "As", "As", "As", "As", "Ga", "Ga", "Ga", "Ga", "Ga", "Ga", "As", "As", "As", "As", "As", "As", "Ga", "Ga", "Ga", "Ga", "Ga", "Ga", "As", "As", "As", "As", "As", "As", "Ga", "Ga", "Ga", "Ga", "Ga", "Ga", "As", "As", "As", "As", "As", "As", "Ga", "Ga", "Ga", "Ga", "Ga", "Ga", "As", "As", "As", "As", "As", "As", "Ga", "Ga", "Ga", "Ga", "Ga", "Ga", "As", "As", "As", "As", "As", "As", "Ga", "Ga", "Ga", "Ga", "Ga", "Ga", "As", "As", "As", "As", "As", "As", "Ga", "Ga", "Ga", "Ga", "Ga", "Ga", "As", "As", "As", "As", "As", "As", "Ga", "Ga", "Ga", "Ga", "Ga", "Ga", "As", "As", "As", "As", "As", "As", "Ta", "Ta", "Ta", "Ta", "Ta", "Ta", "Ta", "Ir", "Ir", "Ir", "Ir", "Ir", "Ir", "Ir", "Ir", "Ir", "Ir", "Ir", "Ir", "Ir", "Ta", "Ir", "Ta", "Ta", "Ta", "Ta", "Ta", "Ta", "Ta", "Ta", "Ta", "Ta", "Ta", "Ta", "Ta", "Ir", "Ir", "Ir", "Ir", "Ir", "Ir", "Ir", "Ir", "Ir", "Ir", "Ir", "Ir", "Ir", "Ir", "Ta", "Ta", "Ta", "Ta", "Ta", "Ta", "Ta", "Ta", "Ta", "Ta", "Ta", "Ta", "Ta", "Ta", "Ir", "Ir", "Ir", "Ir", "Ir", "Ir", "Ir", "Ta", "Ta", "Ta", "Ta", "Ta", "Ta", "Ta", "Ir", "Ir", "Ir", "Ir", "Ir", "Ir", "Ir", "Ir", "Ir", "Ir", "Ir", "Ir", "Ir", "Ir", "Ta", "Ta", "Ta", "Ta", "Ta", "Ta", "Ta", "Ta", "Ta", "Ta", "Ta", "Ta", "Ta", "Ta", "Ir", "Ir", "Ir", "Ir", "Ir", "Ir", "Ir"], "cartesian_positions_angstrom": [[-0.026, 1.987, -15.673], [-9.108, 13.452, -15.649], [1.043, 6.55, -15.662], [-6.236, 12.874, -15.515], [-1.837, 7.116, -15.535], [-4.697, 7.682, -15.537], [-7.44, 8.334, -15.537], [2.062, 4.005, -15.399], [-2.6, 9.67, -15.305], [-5.351, 10.32, -15.271], [-11.12, 11.449, -15.296], [-8.266, 10.898, -15.268], [-3.686, 5.131, -15.289], [-0.806, 4.61, -15.275], [1.482, 1.719, -13.519], [-1.455, 2.31, -13.526], [-6.026, 8.006, -13.329], [-7.823, 13.023, -13.36], [-0.179, 7.054, -13.376], [-3.171, 7.609, -13.319], [-4.85, 12.425, -13.283], [-6.792, 10.604, -12.972], [-5.221, 5.443, -12.982], [-9.712, 11.129, -12.934], [-2.304, 4.928, -12.915], [0.534, 4.178, -13.015], [3.505, 3.856, -13.015], [-4.012, 10.008, -12.615], [-0.005, 2.029, -11.323], [-8.269, 9.655, -11.168], [-3.763, 6.42, -11.173], [-0.034, 5.869, -11.205], [-7.969, 14.216, -11.19], [-2.397, 10.08, -10.313], [-5.632, 9.957, -10.308], [-1.974, 2.016, -9.807], [1.976, 1.998, -9.816], [-1.902, 6.071, -9.666], [-6.11, 13.977, -9.646], [-6.019, 8.013, -8.726], [-1.986, 8.207, -8.546], [-6.036, 11.835, -8.546], [2.004, 4.011, -8.415], [-2.028, 4.018, -8.387], [-10.002, 12.031, -8.387], [-4.048, 8.031, -7.2], [-7.986, 8.011, -7.198], [-7.956, 11.954, -7.038], [-0.064, 8.098, -7.039], [-12.024, 12.017, -7.016], [-0.007, 4.025, -7.016], [-8.022, 9.956, -5.662], [-8.009, 13.996, -5.658], [-4.008, 6.085, -5.665], [-4.009, 10.027, -5.719], [-0.001, 2.006, -5.638], [-0.011, 6.054, -5.659], [-6.015, 6.015, -4.253], [-6.015, 10.024, -4.253], [-2.005, 2.005, -4.253], [-2.005, 6.015, -4.253], [-10.024, 10.024, -4.253], [-10.024, 14.034, -4.253], [-6.015, 8.019, -2.835], [-6.015, 12.029, -2.835], [-2.005, 4.01, -2.835], [-2.005, 8.019, -2.835], [-10.024, 12.029, -2.835], [2.005, 4.01, -2.835], [-4.01, 4.01, -1.418], [-4.01, 8.019, -1.418], [0.0, 0.0, -1.418], [0.0, 4.01, -1.418], [-8.019, 8.019, -1.418], [-8.019, 12.029, -1.418], [-4.01, 6.015, 0.0], [-4.01, 10.024, 0.0], [0.0, 2.005, 0.0], [0.0, 6.015, 0.0], [-8.019, 10.024, 0.0], [-8.019, 14.034, 0.0], [-2.005, 2.005, 1.418], [-2.005, 6.015, 1.418], [-10.024, 10.024, 1.418], [2.005, 2.005, 1.418], [-6.015, 6.015, 1.418], [-6.015, 10.024, 1.418], [-2.005, 4.01, 2.835], [-2.005, 8.019, 2.835], [-10.024, 12.029, 2.835], [2.005, 4.01, 2.835], [-6.015, 8.019, 2.835], [-6.015, 12.029, 2.835], [0.0, 0.0, 4.253], [0.0, 4.01, 4.253], [-8.019, 8.019, 4.253], [-8.019, 12.029, 4.253], [-4.01, 4.01, 4.253], [-4.01, 8.019, 4.253], [-0.002, 2.018, 5.653], [-0.014, 6.03, 5.675], [-7.993, 10.012, 5.671], [-8.019, 14.025, 5.643], [-4.004, 6.016, 5.673], [-4.005, 10.021, 5.698], [-6.015, 14.005, 7.034], [-10.023, 14.008, 7.045], [-1.976, 10.032, 7.102], [-2.002, 2.098, 7.058], [-2.013, 6.032, 7.104], [-6.009, 9.992, 7.138], [2.045, 4.056, 8.336], [-10.046, 11.981, 8.433], [-6.068, 12.039, 8.482], [-1.953, 8.029, 8.549], [-5.972, 7.966, 8.595], [-2.007, 4.077, 8.586], [3.98, 3.995, 9.83], [-4.067, 12.029, 9.888], [-8.09, 12.044, 9.914], [0.134, 4.059, 9.823], [-3.911, 8.02, 9.997], [-4.022, 3.967, 10.058], [-8.485, 14.081, 11.22], [-7.943, 10.013, 11.27], [0.127, 2.031, 11.207], [0.845, 5.963, 11.432], [-4.434, 10.063, 11.431], [-3.817, 6.026, 11.558], [-0.347, 7.697, 13.042], [-3.255, 8.338, 13.081], [-6.122, 9.032, 13.142], [-1.418, 3.08, 13.161], [1.481, 2.52, 13.318], [-8.939, 9.553, 13.522], [-7.768, 14.106, 13.596], [-2.374, 5.69, 13.556], [-5.226, 6.284, 13.58], [0.429, 4.987, 13.683], [-3.931, 11.092, 13.701], [-0.639, 0.596, 13.912], [-6.821, 11.587, 13.927], [-9.816, 12.037, 13.974], [-3.0, 3.454, 15.319], [-1.811, 7.968, 15.334], [-4.616, 8.586, 15.38], [-0.04, 2.977, 15.64], [-7.44, 9.15, 15.722], [-9.197, 14.42, 15.875], [-3.908, 5.975, 15.926], [-6.32, 13.792, 15.951], [-1.144, 5.437, 15.956], [-6.582, 6.482, 15.959], [1.802, 5.007, 15.981], [-5.354, 11.062, 15.956], [-8.303, 11.75, 16.048], [-11.268, 12.424, 16.083], [-1.349, 2.848, 18.037], [1.387, 2.199, 18.245], [-0.146, 7.428, 17.844], [-5.828, 8.455, 17.956], [-2.928, 7.967, 17.834], [-8.944, 8.984, 18.161], [-7.896, 13.596, 18.28], [3.333, 4.154, 18.264], [-9.834, 11.512, 18.222], [0.532, 4.801, 18.335], [-5.105, 5.969, 18.404], [-2.285, 5.405, 18.378], [-3.966, 10.456, 18.369], [-6.936, 10.861, 18.18], [0.14, 3.013, 20.604], [-9.062, 14.449, 20.61], [-2.73, 3.499, 20.44], [-4.496, 8.508, 20.342], [-1.595, 8.019, 20.376], [-7.372, 9.058, 20.356], [-10.235, 9.732, 20.483], [2.237, 5.014, 20.499], [-10.98, 12.409, 20.504], [-0.656, 5.566, 20.529], [-6.512, 6.561, 20.628], [-3.559, 6.077, 20.615], [-5.429, 11.12, 20.558], [-8.206, 11.747, 20.503], [-1.382, 3.688, 22.848], [1.592, 3.101, 22.916], [-4.197, 4.261, 22.811], [-5.861, 9.386, 22.732], [-2.997, 8.798, 22.818], [-8.663, 9.996, 22.723], [-7.47, 14.584, 22.851], [-0.322, 1.172, 22.789], [-9.475, 12.645, 22.821], [0.831, 5.706, 22.778], [-4.921, 6.862, 22.814], [-2.013, 6.284, 22.81], [-7.805, 7.426, 22.82], [-6.634, 12.031, 22.834], [2.183, 4.857, 25.133], [-11.034, 12.312, 25.113], [-0.682, 5.412, 25.106], [-6.466, 6.549, 25.073], [-3.582, 5.977, 25.067], [-5.319, 11.137, 25.075], [-8.195, 11.725, 25.08], [0.108, 2.845, 25.149], [-9.03, 14.295, 25.162], [-2.766, 3.394, 25.143], [-4.492, 8.561, 25.114], [-1.615, 7.971, 25.147], [-7.341, 9.152, 25.086], [-10.184, 9.708, 25.127], [3.466, 3.891, 27.452], [-9.702, 11.365, 27.415], [0.599, 4.459, 27.417], [-5.15, 5.637, 27.375], [-2.278, 5.061, 27.378], [-4.012, 10.19, 27.41], [-6.86, 10.784, 27.398], [-1.432, 2.467, 27.474], [1.44, 1.899, 27.475], [-0.281, 7.065, 27.465], [-6.102, 8.22, 27.422], [-3.196, 7.64, 27.425], [-8.905, 8.789, 27.452], [-7.702, 13.378, 27.482], [2.068, 3.62, 29.772], [-11.086, 11.066, 29.803], [-0.905, 4.24, 29.676], [-2.554, 9.363, 29.735], [-3.748, 4.789, 29.699], [-5.475, 9.929, 29.774], [-8.33, 10.474, 29.77], [-0.088, 1.583, 29.73], [-9.269, 13.055, 29.725], [1.029, 6.135, 29.722], [-4.772, 7.346, 29.655], [-1.872, 6.775, 29.665], [-7.623, 7.857, 29.72], [-6.457, 12.436, 29.732]]}}], "notes_on_the_results": {"notes": ["in cells 1 and 2 the two interfaces together are rich in the semiconductor's anions, as the search could choose among a face's endings and add atoms; a real contact with fewer to draw on could have another barrier", "the relaxation of cell 1 stopped before it had settled, so those values aren't a fully relaxed interface's", "the search could add or remove atoms at the chemical potentials given, as if from a reservoir, and the interface energy includes what that gained; had the two crystals been their only source, with pure elements left over, the same cells would give 1.59 J/m², or less if those elements reacted in turn", "the calculated gap is 0.2 to 0.4 eV narrower than the measured one"]}, "run_times": ["structure search with the learned potential PET-MAD, 3 runs (158 to 241 atoms): 1,116 to 1,600 s each on 16 vCPUs (AMD EPYC).", "r²SCAN relaxation in our DFT code, 2 runs (193 to 241 atoms): 920 to 1,633 s each on 60 vCPUs (AMD EPYC).", "r²SCAN single point in our DFT code (193 atoms): 739 s on 60 vCPUs (AMD EPYC).", "r²SCAN single point in our DFT code (241 atoms): 325 s on 60 vCPUs (AMD EPYC)."]}